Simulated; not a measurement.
{"formula": "Pt4Cu3Zn", "space_group": "I4/mmm", "property": "plasma frequency and Fermi velocity", "method": {"name": "r²SCAN", "program": "The DFT code and BoltzTraP2 26.3.1", "known_error": "In our tests on 28 metals, its plasma frequencies missed the measured ones by 13% in the median and were mostly too high, most of all in the magnets Fe and FeSn, at 1.7 and 2.6 times the measured."}, "notes": ["BoltzTraP2 interpolated the bands from 3159 irreducible k-points. The sums over the Fermi surface are at 300 K, without spin–orbit coupling. The plasma frequency is Drude's, unscreened. All electrons are taken to have one mean free path λ, which isn't calculated. Correlations that make electrons heavier are left out."], "values": {"plasma_frequency_eV": 5.65, "rms_fermi_velocity_1e5_m_per_s": 6.83, "resistivity_times_mean_free_path_1e-16_ohm_m2": 11.5, "lowest_plasma_frequency_eV": 5.34, "highest_plasma_frequency_eV": 5.79, "resistivity_times_mean_free_path_along_best_axis_1e-16_ohm_m2": 10.5, "resistivity_times_mean_free_path_along_worst_axis_1e-16_ohm_m2": 14.1}, "structure": {"cell": {"a": 3.936, "c": 14.071}, "sites": [["Pt", "8g", 0, 0.5, 0.1255], ["Cu", "2a", 0, 0, 0], ["Cu", "4e", 0, 0, 0.2499], ["Zn", "2b", 0, 0, 0.5]], "relaxed_in": "r²SCAN", "starting_structure": "a calculated one from the Alexandria database"}, "ground_state": {"method": "r²SCAN", "program": "dft", "energy_above_hull_meV_per_atom": 8, "magnetic_order": "none"}, "notes_on_the_results": {"notes": ["The plasma frequency is 5.79 eV in the ab plane and 5.34 along c, with a root mean square of 5.65. On their own k-mesh, these sums have 0.36 states per eV and atom at the Fermi level.", "The resistivity times λ is 10.5 × 10⁻¹⁶ Ω m² in the ab plane and 14.1 along c, with a harmonic mean of 11.5."]}, "run_times": {"this_property": ["r²SCAN single point with band energies, 2 runs (8 atoms, 400 k-points): 16 s (bands at 87 k-points) and 22 s (bands at 180 k-points) on 4 vCPUs (AMD EPYC).", "r²SCAN single point with band energies, 10 runs (8 atoms, 400 k-points): from 11 s (bands at 320 k-points) to 18 s (bands at 1,053 k-points) on 16 vCPUs (AMD EPYC), summing to 2.3 min.", "BoltzTraP2, band interpolation and Boltzmann transport, 5 runs (8 atoms, 9 bands): from 10 s (180 irreducible k-points) to 93 s (3,159 irreducible k-points) on 4 vCPUs (AMD EPYC), summing to 2.7 min.", "Together these used 50 vCPU-minutes."]}}